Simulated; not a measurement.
{"formula": "CaLa2Y6", "space_group": "P-1", "property": "electric field gradients and quadrupole couplings", "method": {"name": "r²SCAN", "program": "dft", "known_error": "In our tests on 74 crystals, none a known magnet or with a U, 83 quadrupole couplings lay typically 10% from the measured ones, but small ones can be far off, and in four salts with nearly degenerate d orbitals Fe's Mössbauer splittings were mostly 1.6 to 3 times too large."}, "notes": ["The gradients are for atoms at rest. Vzz is the tensor's principal value of largest size. A coupling is the size of eQVzz/h, for the isotope's tabulated quadrupole moment Q (Stone, IAEA, INDC(NDS)-0833, 2021). A site's number counts its element's sites in the structure's order.", "The gradients are those of the magnetic state, whose order, uneven filling of the orbitals or slight distortion can give a site a gradient or an asymmetry that the structure's symmetry forbids. Where it makes a site's atoms differ, the largest is given. An NQR line leaves out the hyperfine field of that order, which would split it.", "The remaining notes are on the crystal's structure and ground state.", "r²SCAN can give a metal moments that are too large, or that the real one lacks, and can choose the wrong order."], "caution": "Some of these results are doubtful; see the notes after them.", "values": {"sites": {"Ca": {"Vzz_1e21_V_per_m2": 0.8, "asymmetry": 0.59, "isotope": "43Ca", "quadrupole_coupling_size_MHz": 0.786, "highest_NQR_line_MHz": 0.162}, "La1": {"Vzz_1e21_V_per_m2": 3.68, "asymmetry": 0.11, "Vzz_axis": "at 40° to its shortest bond (to La)", "isotope": "139La", "quadrupole_coupling_size_MHz": 18.3, "highest_NQR_line_MHz": 3.92}, "La2": {"Vzz_1e21_V_per_m2": 4.31, "asymmetry": 0.89, "Vzz_axis": "at 36° to its shortest bond (to Y)", "isotope": "139La", "quadrupole_coupling_size_MHz": 21.5, "highest_NQR_line_MHz": 4.21}, "Y1": {"Vzz_1e21_V_per_m2": 0.8, "asymmetry": 0.46}, "Y2": {"Vzz_1e21_V_per_m2": 1.64, "asymmetry": 0.79}, "Y3": {"Vzz_1e21_V_per_m2": -2.62, "asymmetry": 0.45}, "Y4": {"Vzz_1e21_V_per_m2": 1.37, "asymmetry": 0.66}, "Y5": {"Vzz_1e21_V_per_m2": 1.66, "asymmetry": 0.44}, "Y6": {"Vzz_1e21_V_per_m2": 1.29, "asymmetry": 0.86}}}, "structure": {"cell": {"a": 7.395, "b": 9.199, "c": 9.766, "alpha": 76.77, "beta": 78.87, "gamma": 89.68}, "sites": [["Ca", "2i", 0.2131, 0.3349, 0.1438], ["La", "2i", 0.3776, 0.337, 0.4818], ["La", "2i", 0.4184, 0.9887, 0.338], ["Y", "2i", 0.0439, 0.3276, 0.8146], ["Y", "2i", 0.0821, -0.0014, 0.6691], ["Y", "2i", 0.1177, 0.667, 0.5153], ["Y", "2i", 0.2484, 0.9989, 0.9979], ["Y", "2i", 0.2823, 0.6695, 0.8511], ["Y", "2i", 0.4491, 0.6706, 0.1823]], "relaxed_in": "r²SCAN", "starting_structure": "a calculated one from the Alexandria database"}, "ground_state": {"method": "r²SCAN", "program": "dft", "energy_above_hull_meV_per_atom": 44, "magnetic_order": "antiferromagnetic"}, "notes_on_the_results": {"notes": ["At Ca, Y1, Y2, Y3, Y4, Y5 and Y6, a coarser mesh of k-points may change the gradient by up to a quarter, or by 0.04 × 10²¹ V/m² where it is small.", "Where the asymmetry is near 1, Vzz's sign and axis say little."]}, "run_times": {"this_property": ["r²SCAN single point with electric field gradients, 2 runs (18 atoms, spin-polarised): 6.0 min (160 k-points) and 15 min (336 k-points) on 16 vCPUs (AMD EPYC)."]}}